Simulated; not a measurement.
{"formula": "ScZrIn6", "space_group": "P4/mmm", "property": "optical response and colour of a metal", "method": {"name": "r²SCAN", "program": "dft", "known_error": "In our tests on 21 metals, its reflectance near 633 nm missed the measured one by 4 percentage points in the median, but by 19 to 28 in copper, TiN and AuAl₂, and in an earlier test by 38 in VN."}, "notes": ["The spectrum is that of independent particles, without local fields or spin–orbit coupling. The free electrons' damping isn't calculated, but taken as 0.1 eV. The transitions between bands are smeared by 0.1 eV, and their lifetimes, which would smooth peaks and dips, are left out.", "A reflectance is a flat surface's at normal incidence, and the colour is that of its mirror reflection in daylight. They and ε are means over polarisations. The film is free-standing and has that mean ε, and the sunlight is AM1.5G. The sphere is far smaller than the wavelength, and a value for a range is a mean over photon energy.", "The lowest plasmon is taken as the first energy at which ε₁ rises through zero with an ε₂ under 2, or under 5 if that zero is sharp. The strongest peak of energy loss can lie far higher. Over 8 eV ε₁ often grazes zero, so the plasmon can be many eV wide, and another zero could have counted. Its energy hasn't been tested against measurement."], "values": {"unscreened_plasma_energy_of_free_electrons_eV": 5.36, "least_unscreened_plasma_energy_over_polarisations_eV": 5.3, "polarisation_of_plasmon_and_onset": "none, as they are those of the mean ε", "lowest_plasmon_eV": 12.53, "interband_onset_eV": null, "reflectance_percent": {"450 nm": 57, "550 nm": 65, "633 nm": 63, "650 nm": 62}, "permittivity_at_633_nm": {"ε1": -5.1, "ε2": 31}, "interband_ε2": {"0.5 eV": 77, "0.75 eV": 34, "1 eV": 22, "1.25 eV": 24, "1.5 eV": 26, "2 eV": 30, "3 eV": 15, "5 eV": 9.1}, "plasmonic_quality_−ε1/ε2_at_633_nm": 0.17, "colour_CIELAB": {"L*": 84, "a*": -2, "b*": 6, "C*": 6}, "sunlight_absorbed_by_an_opaque_piece_percent": 34, "daylight_through_a_10_nm_film_percent": 17, "width_of_hyperbolic_range_eV": 0.0, "absorption_of_a_small_sphere_in_water_um2_per_um3": {"400 to 700 nm": 14, "700 to 1350 nm": 4.9}, "mean_interband_ε2_from_800_to_2500_nm": 31}, "structure": {"cell": {"a": 4.48, "c": 8.962}, "sites": [["Sc", "1a", 0, 0, 0], ["Zr", "1b", 0, 0, 0.5], ["In", "1c", 0.5, 0.5, 0], ["In", "1d", 0.5, 0.5, 0.5], ["In", "4i", 0, 0.5, 0.2489]], "relaxed_in": "r²SCAN", "starting_structure": "a calculated one from the Alexandria database"}, "ground_state": {"method": "r²SCAN", "program": "dft", "energy_above_hull_meV_per_atom": 20, "magnetic_order": "none"}, "notes_on_the_results": {"notes": ["The free electrons' plasma energy is 5.36 eV (5.3 across c and 5.5 along c). With the transitions between bands, the lowest plasmon lies at 12.53 eV, where the mean ε₁ rises through zero and ε₂, with the free electrons' part, is 0.16.", "Up to 8 eV, the mean ε₂ of the transitions between bands has a local peak of 30 at 1.9 eV. It is already over 1 at 0.3 eV, the lowest energy that is looked at, so no onset is given. A clear window, in which it stays under 1 just above the plasmon, is looked for only where the plasmon lies under 5 eV.", "The absorption of a small sphere of it in water has no strong, clear peak between 0.5 and 5 eV, but rises to 46 μm² per μm³ by 5 eV. The sphere's plasmon needs ε₁ near −3.5 and a small ε₂.", "From 1.54 eV to 1.67 eV, ε₁ is negative for one polarisation and positive for another. But to count as hyperbolic it has to be larger in size than ε₂ in both, and no such range is 0.05 eV wide. Within that stretch it comes nearest at 1.60 eV, where ε is 0.68 + 28i across c and −2.3 + 31i along c."]}, "run_times": {"this_property": ["r²SCAN single point with independent-particle optics (8 atoms, 384 k-points, 192-point k-mesh for the optics, 113 bands, k·p interpolation between the k-points): 47 s on 4 vCPUs (AMD EPYC)."]}}